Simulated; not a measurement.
{"formula": "Li4PmDy3Se8", "space_group": "R-3m", "property": "refractive index and optical absorption", "method": {"name": "r²SCAN by independent particles, moved to HSE06's gap, without excitons, local fields, phonons or spin–orbit coupling", "program": "our DFT code", "known_error": "We have no test with 4f electrons held in the core, and in our tests on 54 other crystals with direct gaps over 1.2 eV, it missed the refractive index measured below the gap by 3% on average."}, "notes": ["The 4f electrons of Pm and Dy are held in the core, so every transition from or to them is missing, and the real crystal can absorb light below these onsets.", "The onsets share the error of HSE06's gap. In our tests on six semiconductors with 4f electrons in the core, HSE06's gap was narrower than the measured one, mostly an edge of absorption, by 0.35 eV on average and by up to 0.6.", "The remaining notes are on the crystal's structure and ground state.", "Pm and Dy are calculated as trivalent, with their 4f electrons held in the core, so those moments and levels are left out. Their PAW files are pslibrary's, regenerated with an added f projector that was set by agreement with VASP.", "The gap in r²SCAN is typically 20 to 30% too narrow, by our tests."], "structure": {"cell": {"a": 8.168, "c": 19.493}, "sites": [["Li", "3a", 0, 0, 0], ["Li", "9e", 0.5, 0, 0], ["Pm", "3b", 0, 0, 0.5], ["Dy", "9d", 0.5, 0, 0.5], ["Se", "6c", 0, 0, 0.2501], ["Se", "18h", 0.1636, 0.8364, 0.0822]], "relaxed_in": "r²SCAN", "starting_structure": "a calculated one from the Alexandria database"}, "values": {"refractive_index_at_long_wavelengths": 2.48, "electronic_permittivity": 6.18, "refractive_index_at_589_nm": 2.67, "refractive_index_at_589_nm_by_polarisation": {"across c": 2.72, "along c": 2.57}, "birefringence_at_long_wavelengths": 0.112, "birefringence_at_589_nm": 0.153, "abbe_number": null, "onset_of_direct_absorption_at_1_per_μm_eV": 3.35, "onset_above_band_gap_eV": 1.06, "onset_of_direct_absorption_at_10_per_μm_eV": 3.42, "direct_absorption_at_589_nm_per_μm": 0, "efficiency_of_an_ideal_solar_cell_0.5_μm_thick_by_direct_absorption_percent": 2.3}, "ground_state": {"method": "r²SCAN", "program": "our DFT code", "energy_above_hull_meV_per_atom": 2, "magnetic_order_without_4f_moments": "none"}, "notes_on_the_results": {"notes": ["Every transition is moved up by 0.39 eV, which makes the least direct gap 2.28 eV, as in HSE06. That is also its band gap. The calculated cell is nearly 4 copies of a smaller one, whose bands it folds together, so the least direct gap here may be an indirect gap of that smaller cell.", "The transition across r²SCAN's least direct gap, at Γ in this cell's folded zone, is forbidden or nearly so: its Kane energy 2|p|²/m is under 0.01 eV. The first transition at that point whose mean Kane energy is 1 eV or more lies 1.11 eV higher.", "Direct absorption that is under 1 per μm, but can still matter in a thick piece, begins at the least direct gap of 2.28 eV.", "The polarisations' onsets lie close together: their spread, from where one reaches 1 per μm to where all do, is 0.01 eV.", "Up to 9 eV, the mean ε₂, smoothed by 0.1 eV, has peaks of 11 at 3.9 eV and 11 at 6.2 eV.", "The mean index rises by 0.1691 from 656 to 486 nm, for an Abbe number of 9.9, which doesn't count, since the crystal absorbs at or near those wavelengths.", "Sunlight (AM1.5G) offers 9.2 mA/cm² above the band gap of 2.28 eV, of which a film 500 nm thick on a mirror, with no reflection at its front, absorbs 1.3. With only the radiative loss of a perfect absorber with that gap, a film's efficiency would be 2.3%."]}, "run_times": {"this_property": ["Our DFT code, HSE06 single point with band energies (16 atoms, 3×3×3 k-mesh, bands at 2 k-points): 1.7 min on 16 vCPUs (Intel Xeon).", "Our DFT code, r²SCAN single point with independent-particle optics (16 atoms, 4×4×4 k-mesh, 182 bands, k·p interpolation between the k-points): 3.4 min on 4 vCPUs (Intel Xeon).", "Our DFT code, r²SCAN single point with independent-particle optics (16 atoms, 4×4×4 k-mesh, 1 k-point for the optics, 48 empty bands): 31 s on 4 vCPUs (Intel Xeon).", "Together these used 43 vCPU-minutes."]}}